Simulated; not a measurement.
{"formula": "C9H19ClN2O2S2Si", "space_group": "Pc", "property": "orbital make-up of the electronic states", "method": {"name": "r²SCAN+rVV10, with Löwdin's projections of the states", "program": "our DFT code", "known_error": "In our tests on 61 crystals, our DFT code and VASP agreed within 0.05 eV on a centre and 1 point on a share nine times in ten, but another choice of orbitals often changes a share by 10 to 60% of itself, and typically moves a centre by 0.1 eV, or by 0.3 for an early metal's d and 0.7 for a metal's p."}, "notes": ["Our DFT code projects the states on free atoms' orbitals, made orthogonal by Löwdin's method, and our own script averages over energy, so counts and shares are approximate.", "A shell's centre is the mean energy of the middle 80% of its filled states, over all its element's atoms, and its marks are the means around their 10% and 90% points. Its count includes its share of the bonds, so a formally empty shell has one too.", "Energies are from the valence-band top, and states are counted down to −12 eV. A shell may have gaps between its marks, so its centre is a mean and needn't be a level. Weight in a distant band can pull a mark far out, and the centre too.", "The shares of the highest filled and the lowest empty state are means over any states that are degenerate with them. Those within 0.3 eV can differ, since a flatter band nearby can outweigh that state.", "The rest of the states lies in shells that aren't named, such as most elements' outer s, or in no orbital, as between the atoms.", "The remaining notes are on the crystal's structure and ground state.", "In a crystal of molecules, the gap in r²SCAN+rVV10 was typically 35 to 45% narrower than by G₀W₀ in our tests."], "caution": "Some of these results are doubtful; see the notes after them.", "values": {"filled_shells": {"N 2p": {"electrons_per_atom": 2.9, "centre_eV": -5.15, "lower_mark_eV": -8.3, "upper_mark_eV": -1.2}, "H 1s": {"electrons_per_atom": 0.6, "centre_eV": -5.32, "lower_mark_eV": -8.9, "upper_mark_eV": -2.8}, "Si 3p": {"electrons_per_atom": 1.5, "centre_eV": -5.27, "lower_mark_eV": -10.9, "upper_mark_eV": -2.0}, "C 2p": {"electrons_per_atom": 2.9, "centre_eV": -5.41, "lower_mark_eV": -8.5, "upper_mark_eV": -3.0}, "O 2p": {"electrons_per_atom": 4.6, "centre_eV": -5.05, "lower_mark_eV": -9.2, "upper_mark_eV": -1.8}, "S 3p": {"electrons_per_atom": 4.3, "centre_eV": -1.93, "lower_mark_eV": -5.4, "upper_mark_eV": -0.2}, "Cl 3p": {"electrons_per_atom": 5.7, "centre_eV": -0.47, "lower_mark_eV": -0.8, "upper_mark_eV": -0.2}}, "shares_within_0.3_eV_of_the_valence_band_top_percent": {"S 3p": 57, "Cl 3p": 30, "C 2p": 5, "H 1s": 3, "N 2p": 2, "Si 3p": 1, "the rest": 2}, "shares_within_0.3_eV_of_the_conduction_band_bottom_percent": {"C 2p": 47, "N 2p": 17, "H 1s": 11, "O 2p": 11, "S 3p": 5, "Si 3p": 1, "the rest": 7}, "shares_of_the_highest_filled_state_percent": {"S 3p": 58, "Cl 3p": 29, "C 2p": 7, "H 1s": 3, "N 2p": 1, "the rest": 2}, "shares_of_the_lowest_empty_state_percent": {"C 2p": 47, "N 2p": 16, "H 1s": 11, "O 2p": 11, "S 3p": 6, "Si 3p": 1, "the rest": 7}}, "structure": {"cell": {"a": 7.861, "b": 9.21, "c": 12.449, "beta": 127.83}, "sites": [["N", "2a", 0.0071, 0.1456, 0.0055], ["N", "2a", 0.1886, 0.2661, 0.3068], ["H", "2a", 0.0119, 0.4355, 0.3101], ["H", "2a", 0.049, 0.0861, 0.3253], ["H", "2a", 0.0991, 0.1853, 0.8823], ["H", "2a", 0.2036, 0.0241, 0.6318], ["H", "2a", 0.1984, 0.3123, 0.0151], ["H", "2a", 0.2876, 0.1506, 0.4831], ["H", "2a", 0.3131, 0.1348, 0.0538], ["H", "2a", 0.3067, 0.0526, 0.3691], ["H", "2a", 0.3042, 0.4211, 0.5564], ["H", "2a", 0.5215, 0.4675, 0.1002], ["H", "2a", 0.5577, 0.3416, 0.6227], ["H", "2a", 0.5571, 0.1657, 0.3219], ["H", "2a", 0.586, 0.0608, 0.8654], ["H", "2a", 0.6032, 0.1894, 0.4802], ["H", "2a", 0.6847, 0.1177, 0.0306], ["H", "2a", 0.8629, 0.2769, 0.2198], ["H", "2a", 0.9575, 0.0795, 0.4762], ["H", "2a", 0.9582, 0.0087, 0.6096], ["H", "2a", 0.9463, 0.4014, 0.1491], ["Si", "2a", 0.5578, 0.4477, 0.8035], ["C", "2a", 0.0322, 0.0004, 0.559], ["C", "2a", 0.1652, 0.1977, 0.9887], ["C", "2a", 0.2098, 0.1309, 0.3756], ["C", "2a", 0.3497, 0.3206, 0.3142], ["C", "2a", 0.4788, 0.435, 0.6291], ["C", "2a", 0.5631, 0.2456, 0.39], ["C", "2a", 0.6395, 0.155, 0.9325], ["C", "2a", 0.824, 0.2162, 0.9424], ["C", "2a", 0.9894, 0.35, 0.2415], ["O", "2a", 0.3238, 0.4399, 0.2533], ["O", "2a", 0.8038, 0.3381, 0.8864], ["S", "2a", 0.4252, 0.2866, 0.8594], ["S", "2a", 0.7689, 0.3792, 0.4392], ["Cl", "2a", 0.6688, 0.0057, 0.6946]], "relaxed_in": "r²SCAN+rVV10", "starting_structure": "a measured one from the Crystallography Open Database"}, "ground_state": {"method": "r²SCAN+rVV10", "program": "our DFT code", "energy_above_hull_meV_per_atom": 190, "magnetic_order": "none"}, "notes_on_the_results": {"notes": ["What a shell has below the lowest energy that is counted, as in the 2s bands of N, O and F, is left out, so its count can be short. That limit may run through a band here, so the marks and centres of Si 3p may depend on it."]}, "run_times": {"this_property": ["Our DFT code, r²SCAN+rVV10 single point with density of states (72 atoms, 36 k-points, 252-point k-mesh for the density of states): 2.7 min on 16 vCPUs (AMD EPYC)."]}}